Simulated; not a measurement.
{"formula": "IrV3O9", "space_group": "C2/c", "property": "point defect", "of": {"defect": "Co on Ir's site"}, "method": {"name": "r²SCAN supercell at one k-point, searched from several starting structures in PBEsol, relaxed in VASP, given its energies by single points in our DFT code, corrected for its size, and set against HSE06's band edges", "program": "VASP 6.6.1 for the supercells' structures, with our DFT code for their energies, our DFT code for the band edges and the permittivity, and pydefect 0.10.1 for the correction", "known_error": "Twenty-nine levels of Ti to Cu, nearly all in tetrahedral semiconductors, were 0.2 eV from measured ones on average, but both in gaps of over 3.5 eV were 0.8 too high; formation energies were 0.5 eV off for Schottky and Frenkel pairs, nearly all in halides, and a like calculation of neutral oxygen vacancies was 0.8 eV off. All those tests but the oxygen vacancies' had VASP's energies for the supercells, and not our DFT code's. The cells weren't relaxed again in our DFT code, which would usually change the energies only slightly."}, "notes": ["Charges from +2 to −2 were calculated, in a supercell of 78 atoms whose images lie 10.1 Å apart. There, at one mean-value k-point, away from Γ, VASP relaxed 25 defect structures with PBEsol, and then, with r²SCAN, the best at each charge that the defect held. A relaxation stops, often at its first step in the second functional, once it is predicted to gain under 4 meV more in the first or 8 meV in the second, and that gain is counted. One that runs out of steps may have up to 50 meV left. The size correction (after Kumagai and Oba) uses a static permittivity of 10.7 to 13.1 by axis.", "Where Co has a partly filled d or f shell, its levels are less sure, since r²SCAN misplaces such a shell.", "An electron that might trap itself beside it wasn't sought. Only the nearest neighbours are listed, so longer bonds may be left out."], "caution": "The crystal's structure or ground state is in some doubt; see the notes after the results.", "structure": {"cell": {"a": 14.072, "b": 6.981, "c": 10.053, "beta": 126}, "sites": [["Ir", "4c", 0.25, 0.25, 0], ["V", "4e", 0, 0.4746, 0.25], ["V", "8f", 0.1221, 0.1002, 0.1814], ["O", "4a", 0, 0, 0], ["O", "8f", 0.0732, 0.327, 0.1953], ["O", "8f", 0.1026, 0.3922, 0.9095], ["O", "8f", 0.1619, 0.0392, 0.8418], ["O", "8f", 0.2314, 0.1254, 0.1613]], "relaxed_in": "r²SCAN", "starting_structure": "a calculated one from the Alexandria database"}, "values": {"host_band_gap_eV": 1.67, "stable_charges": [0, -1], "transition_levels": [{"charges": "0/-1", "above_valence_band_eV": 0.39, "below_conduction_band_eV": 1.27}], "formation_energy_with_fermi_level_at_valence_band_top_eV": {"0": 0.65, "-1": 1.04}, "formation_energy_with_fermi_level_in_mid_gap_eV": 0.21, "growth_for_these_energies": {"favours_the_defect": "most", "chemical_potentials_from_elements_at_0_K_eV": {"Co": -1.45, "Ir": -0.04}, "in_equilibrium_with": ["solid IrO₂ from the Materials Project", "solid V₂O₅ from our own calculations", "solid V₆O₁₃ from the Materials Project", "solid CoV₂O₆ from the Materials Project"]}, "unpaired_electrons": {"0": 0, "-1": 3}}, "ground_state": {"method": "r²SCAN", "program": "our DFT code", "energy_above_hull_meV_per_atom": 4, "magnetic_order": "none"}, "notes_on_the_results": {"notes": ["Aligned by the mean electrostatic potential, HSE06's valence-band top lies 0.53 eV below r²SCAN's, and its conduction-band bottom 0.40 eV above r²SCAN's, whose gap is 0.73 eV with the supercell's settings. These values leave out spin–orbit coupling, which narrows the ground state's gap by 0.07 eV. Unless it is said below, a deep level stays put while those edges move, so its depth changes by that edge's shift.", "The formation energies and levels are from single points in our DFT code with r²SCAN, at the same k-point, on the structures that VASP relaxed: the perfect cell's and the defect's at charges of 0 and −1. The elements' energies are our DFT code's too, as the chemical potentials are. The structures, the spins and the orbitals that decide which states count are VASP's. So are r²SCAN's own gap and band edges above. Any other structure's energy is VASP's, plus the two codes' difference at the nearest of those charges.", "At a charge of 0, it has 6 O at 1.89 Å, where Ir had 6 O at 1.98 Å. At a charge of −1, with three unpaired electrons and 86% of the atoms' spin on one Co, it has 6 O at 1.97 to 2.04 Å, where Ir had 6 O at 1.98 Å.", "These energies put the crystal 4 meV per atom above its competing phases of other formulas, which is within the functional's error, so it is taken as level with them, which narrows the chemical potentials' range or fixes them.", "O₂ is taken as no richer than at 1000 K and 1 bar, and all else is at 0 K. With the Fermi level less than 0.63 eV below the conduction-band bottom its energy is below zero, so it would form until it had pushed the Fermi level back.", "The remaining notes are on the crystal's structure and ground state.", "In our tests on compounds of Rh, Ir, Pd, Pt or Au with oxygen or a halogen, so narrow a gap in r²SCAN was typically 45 to 65% narrower than HSE06's, which may itself be too wide."]}, "run_times": {"this_property": ["Our DFT code, r²SCAN single point (26 atoms, 30 k-points): 15 s on 4 vCPUs (Intel Xeon).", "Our DFT code, HSE06 single point with band energies (26 atoms, 45 k-points, bands at 3 k-points): 7.9 min on 16 vCPUs (Intel Xeon).", "Our DFT code, r²SCAN single point with band energies (26 atoms, 60 k-points, bands at 4 k-points): 13 s on 16 vCPUs (Intel Xeon).", "Our DFT code, r²SCAN DFPT Γ-point phonons, permittivity and Born charges with their ground state (26 atoms, 60 k-points, further k-points of its own for the field's response): 5.2 min on 16 vCPUs (Intel Xeon).", "pydefect, finite-size charge corrections, 23 runs: 2 to 3 s each on 4 vCPUs (AMD EPYC), summing to 56 s.", "Our DFT code, r²SCAN single point, 3 runs (78 atoms, 1 k-point): from 53 s to 3.7 min (spin-polarised, charged cell) on 4 vCPUs (Intel Xeon), summing to 7.2 min.", "Its runs, timed or not, include those on the perfect crystal, and any on an element, but not those behind its hull of competing phases."]}}